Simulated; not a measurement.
{"formula": "Y3Ga5O12", "space_group": "Ia-3d", "property": "relaxed structure and ground state", "method": {"name": "HSEsol", "program": "dft", "in_general": "The crystal is relaxed with density functional theory in a plane-wave PAW code, using HSEsol, a hybrid of PBEsol with a quarter of exact exchange at short range, with spin. DFT starts from a learned potential's guess (PET-MAD or PET-OMat) where that lies near the starting structure, and from the starting structure too where the guess goes far. A few collinear magnetic orders are tried wherever a moment survives, and the relaxation keeps the starting symmetry unless such an order lowers it. All this is at 0 K, for perfectly ordered crystals, without zero-point energy, spin–orbit coupling, a Hubbard U or long-range dispersion forces. Here r²SCAN relaxes each crystal first and searches its magnetic orders. HSEsol then relaxes it again on a coarser k-mesh, and its energy is corrected to the usual mesh by the change that r²SCAN shows between the two. In HSE06, where we tested it, that leaves an error of about 2 meV per atom in an insulator, and up to 20 in a metal. Where both functionals give a crystal no moments and a gap of over 0.15 eV, and r²SCAN shows that the coarser mesh displaces its structure, that is corrected in the same way.", "caveats": ["HSEsol keeps HSE06's screening length, which HSE06's authors chose partly by its agreement with 13 solids' measured band gaps, and this crystal may have been among them."]}, "structure": {"cell": {"a": 12.175}, "sites": [["Y", "24c", 0.125, 0, 0.25], ["Ga", "16a", 0, 0, 0], ["Ga", "24d", 0.375, 0, 0.25], ["O", "96h", 0.0275, 0.0556, 0.65]], "relaxed_in": "HSEsol", "starting_structure": "a measured one from the Crystallography Open Database", "before_relaxation": {"space_group": "Ia-3d", "cell": {"a": 12.273}, "sites": [["Y", "24c", 0.125, 0, 0.25], ["Ga", "16a", 0, 0, 0], ["Ga", "24d", 0.375, 0, 0.25], ["O", "96h", 0.0274, 0.0546, 0.6493]]}}, "values": {"volume_Å3_per_atom": 11.28, "density_g_per_cm3": 5.94, "formation_energy_eV_per_atom": -2.775, "band_gap_eV": 5.44, "least_direct_gap_eV": 5.44, "magnetic_order": "none"}, "measured": ["Measured at an unlisted temperature: a = 12.273 Å (Nakatsuka et al., Acta Crystallographica B, 1995; COD 2101373). The relaxed volume is 2.4% smaller. In the measured cell, the relaxed fractional coordinates put every atom within 0.02 Å of its measured place."], "notes_on_the_results": {"notes": ["Relaxed Y₃Ga₅O₁₂: space group Ia-3d, 80 atoms in the primitive cell, 11.28 Å³ per atom, 5.94 g/cm³", "Neighbours: Y has 8 O (4 at 2.32 and 4 at 2.41 Å). Ga1 has 6 O at 1.98 Å [GaO₆ octahedron, angles 84 to 96°]. Ga2 has 4 O at 1.83 Å [GaO₄ tetrahedron, angles 99 to 115°]. O has 2 Ga at 1.83 and 1.98 Å (127° apart) and 2 Y at 2.32 and 2.41 Å. The shortest Y–Ga distance is 3.04 Å, Ga–Ga 3.40 Å and Y–Y 3.73 Å.", "Formation energy: −2.775 eV per atom, from hcp Y (space group P6_3/mmc, ferromagnetic in the lowest state that our search found in HSEsol, unlike the real metal), α-Ga (space group Cmce) and O₂ molecules.", "Magnetism: no moments.", "r²SCAN had relaxed the crystal to 11.58 Å³ per atom.", "Band gap (HSEsol): 5.44 eV, direct, at Γ. On this structure r²SCAN's gap is 4.46 eV, and direct."]}, "run_times": {"this_calculation": ["The learned potential PET-MAD, first guess at the structure, which DFT may not use (80 atoms): 13 s on 4 vCPUs (AMD EPYC).", "r²SCAN single point, 2 runs (80 atoms): 3 s (4×4×4 k-mesh) and 6 s (3×3×3 k-mesh, spin-polarised) on one H100 GPU.", "r²SCAN single point (80 atoms, 4×4×4 k-mesh): 16 s on 16 vCPUs (AMD EPYC).", "r²SCAN single point (80 atoms, 2×2×2 k-mesh): 21 s on 4 vCPUs (AMD EPYC).", "r²SCAN relaxation (80 atoms, 3×3×3 k-mesh, 4 steps): 7 s on one H100 GPU.", "HSEsol relaxation (80 atoms, 2×2×2 k-mesh, 5 steps): 18 min on 32 vCPUs (Intel Xeon).", "r²SCAN single point with band energies, 2 runs (80 atoms, 3×3×3 k-mesh): 22 s (bands at 2 k-points) and 35 s (bands at 8 k-points) on 16 vCPUs (Intel Xeon).", "HSEsol single point (80 atoms, 2×2×2 k-mesh): 4.6 min on 16 vCPUs (Intel Xeon).", "Together these used 11 vCPU-hours and 16 s of an H100."]}}